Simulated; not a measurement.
{"formula": "MgAgSb", "space_group": "F-43m", "property": "lattice thermal conductivity", "of": {"temperature_K": 600}, "method": {"name": "the phonons' Boltzmann equation by relaxation times, with three-phonon and isotope scattering, and wave-like tunnelling between branches, on forces from r²SCAN", "program": "The DFT code and phono3py 4.13, with our own scripts for the force constants", "known_error": "In our tests near 300 K, some in PBEsol, crystals that were too anharmonic for this method or had imaginary modes came out at 0.3 to 4 times the measured value."}, "notes": ["The crystal is taken as perfectly ordered, and any mixing of its elements on one kind of site, as in a solid solution, would usually lower the conductivity, and greatly if their masses differ widely.", "The values leave out spin–orbit coupling.", "The remaining notes are on the crystal's structure and ground state.", "A crystal with this formula and space group has been made, but this one began from another, predicted structure, and needn't have the same arrangement of atoms.", "With spin–orbit coupling a gap in r²SCAN is usually too narrow, so it needn't be nearer the real one than the gap without."], "caution": "Some of these results are doubtful; see the notes after them.", "values": {"conductivity_W_per_m_K": null}, "structure": {"cell": {"a": 6.659}, "sites": [["Mg", "4a", 0, 0, 0], ["Ag", "4b", 0.5, 0.5, 0.5], ["Sb", "4c", 0.25, 0.25, 0.25]], "relaxed_in": "r²SCAN", "starting_structure": "a calculated one from the Open Quantum Materials Database"}, "ground_state": {"method": "r²SCAN", "program": "dft", "energy_above_hull_meV_per_atom": 35, "magnetic_order": "none"}, "notes_on_the_results": {"notes": ["The conductivity isn't settled, since the fitted force constants give imaginary phonons, among them one of 18i cm⁻¹ at X (in the Brillouin zone of F-43m), moving the atoms mostly across the wavevector, with 52% of its kinetic energy on Ag and 41% on Sb, so the crystal may be unstable at 0 K in this method, though the error from the fit or the k-points can be as large in a soft mode.", "With the imaginary modes simply left out, phono3py gives 0.41 W/(m K) at 600 K, as a mean over directions. That is by relaxation times and tunnelling, and without four-phonon scattering. It may be far off, and counts as no value. In our test in DFT, five real crystals with modes of up to 110i cm⁻¹ came out at 0.3 to 1.9 times their measured conductivities.", "Its harmonic spectrum, by frozen waves, leaves it unsettled whether any mode is imaginary. The lowest came out at 6i cm⁻¹ at X.", "The remaining notes are on the crystal's structure and ground state.", "Another structure of this formula, one from the Materials Project in space group F-43m too but with its atoms arranged differently, lies 15 meV per atom below the crystal.", "Another structure of this formula, a measured one (COD 1543081) in space group I-4c2, lies 12 meV per atom below the crystal.", "Without spin–orbit coupling, a narrow gap in r²SCAN of a compound of Sb, Te, Hg or Tl can be too wide as well as too narrow."]}, "run_times": {"this_property": ["Drawing of randomly displaced supercells: 1 s on 4 vCPUs (AMD EPYC).", "r²SCAN single point, 66 runs: from 17 s (18 atoms, 12 k-points) to 60 s (30 atoms, 12 k-points) on 4 vCPUs (Intel Xeon), summing to 37 min.", "r²SCAN single point, 16 runs: from 11 s (27 atoms, 16 k-points) to 34 s (30 atoms, 30 k-points) on 16 vCPUs (Intel Xeon), summing to 5.2 min.", "r²SCAN DFPT permittivity and Born charges with their ground state (3 atoms, 8×8×8 k-mesh, further k-points of its own for the field's response): 37 s on 4 vCPUs (Intel Xeon).", "phono3py, harmonic phonons, after a fit of force constants to given forces (3 atoms, 4,913 q-points): 5 s on 16 vCPUs (Intel Xeon).", "phono3py, phonon Boltzmann transport by relaxation times with three-phonon scattering, after a fit of force constants to given forces (3 atoms, 4,913 q-points): 48 s on 16 vCPUs (Intel Xeon).", "Together these used 4.2 vCPU-hours."]}}